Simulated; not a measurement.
{"formula": "Y3ScAl8", "space_group": "R3m", "property": "orbital make-up of the electronic states", "method": {"name": "r²SCAN, with Löwdin's projections of the states", "program": "our DFT code", "known_error": "In our tests on 61 crystals, our DFT code and VASP agreed within 0.05 eV on a centre and 1 point on a share nine times in ten, but another choice of orbitals often changes a share by 10 to 60% of itself, and typically moves a centre by 0.1 eV, or by 0.3 for an early metal's d and 0.7 for a metal's p."}, "notes": ["Our DFT code projects the states on free atoms' orbitals, made orthogonal by Löwdin's method, and our own script averages over energy, so counts and shares are approximate.", "A shell's centre is the mean energy of the middle 80% of its filled states, over all its element's atoms, and its marks are the means around their 10% and 90% points. Its count includes its share of the bonds, so a formally empty shell has one too.", "Energies are from the Fermi level, and states are counted down to −17 eV. A shell may have gaps between its marks, so its centre is a mean and needn't be a level. Weight in a distant band can pull a mark far out, and the centre too.", "Densities of states are of both spins, and are converged to about 5%, except beside narrow peaks and in dips. Those at the Fermi level are averaged over about 0.1 eV, so beside a steep edge they take in its tail.", "The rest of the states lies in shells that aren't named, such as most elements' outer s, or in no orbital, as between the atoms. Most metals' empty p shells aren't projected on, so their neighbours' counts and shares take in part of that weight.", "The d shells of Y and Sc are wide enough to take in part of the neighbours' states, so their weight in the filled states and at the Fermi level can be too high."], "values": {"filled_shells": {"Y 4d": {"electrons_per_atom": 2.2, "centre_eV": -1.85, "lower_mark_eV": -5.3, "upper_mark_eV": -0.2}, "Sc 3d": {"electrons_per_atom": 1.8, "centre_eV": -1.32, "lower_mark_eV": -4.2, "upper_mark_eV": -0.1}, "Al 3p": {"electrons_per_atom": 2.3, "centre_eV": -3.14, "lower_mark_eV": -7.2, "upper_mark_eV": -0.6}}, "states_at_the_fermi_level_per_eV_per_atom": 0.57, "mean_states_per_eV_per_atom_in_ranges_from_the_fermi_level": {"−1.5 to 0 eV": 0.52, "−0.3 to 0 eV": 0.67, "0 to 0.3 eV": 0.4, "0 to 1.5 eV": 0.47}, "shares_at_the_fermi_level_percent": {"Y 4d": 42, "Al 3p": 32, "Sc 3d": 16, "the rest": 10}, "states_at_the_fermi_level_per_eV_per_atom_of_its_element": {"Y 4d": 0.95, "Sc 3d": 1.09, "Al 3p": 0.27}}, "structure": {"cell": {"a": 5.503, "c": 26.989}, "sites": [["Y", "3a", 0, 0, 0], ["Y", "3a", 0, 0, 0.1257], ["Y", "3a", 0, 0, 0.5018], ["Sc", "3a", 0, 0, 0.6255], ["Al", "3a", 0, 0, 0.3129], ["Al", "3a", 0, 0, 0.8134], ["Al", "9b", 0.1672, 0.8328, 0.3955], ["Al", "9b", 0.1665, 0.8335, 0.8976]], "relaxed_in": "r²SCAN", "starting_structure": "a calculated one from the Alexandria database"}, "ground_state": {"method": "r²SCAN", "program": "our DFT code", "energy_above_hull_meV_per_atom": 7, "magnetic_order": "none"}, "notes_on_the_results": {"notes": ["Within 1.5 eV of the Fermi level the density of states, per eV and atom and averaged over about 0.1 eV, is highest (0.81) at the upper end of that range. Within 1.5 eV of the Fermi level it is lowest (0.25) at +0.50 eV."]}, "run_times": {"this_property": ["Our DFT code, r²SCAN single point with density of states (12 atoms, 8×8×8 k-mesh, 14×14×14 k-mesh for the density of states): 32 s on 16 vCPUs (AMD EPYC)."]}}